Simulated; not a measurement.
{"formula": "Mg3Ga7", "space_group": "C2/m", "property": "relaxed structure and formation energy", "method": {"name": "r²SCAN", "program": "dft", "known_error": "On alloys and other crystals with few anions or none in our tests, it missed measured formation enthalpies by 0.05 eV per atom and volumes by 1.5% on average. Its competing phases and elements may have used any of our builds. Put on one zero, their energies agreed within 0.13 meV per atom in nine of ten, but about one magnetic run in fifty ended in another state."}, "notes": ["A learned potential took the relaxation's first steps, and DFT finished it. No distortion of lower symmetry was looked for, except any that an order of spins or orbitals brings, so the crystal may be unstable against one.", "The hull is built from a list of measured and predicted phases of these elements, in the same method. Most of those were relaxed by a learned potential and then loosely by DFT, which in a few left the potential's cell as it was.", "The states at the Fermi level are averaged over about 0.1 eV.", "A label such as Mg1 counts that element's sites, in the structure's order.", "The formation energy is relative to hcp Mg and α-Ga.", "Our list of phases has no other structure of this formula, so none was compared."], "structure": {"cell": {"a": 15.066, "b": 4.15, "c": 5.847, "beta": 100.43}, "sites": [["Mg", "2a", 0, 0, 0], ["Mg", "4i", 0.1931, 0, 0.6063], ["Ga", "2c", 0, 0, 0.5], ["Ga", "4i", 0.2028, 0, 0.1056], ["Ga", "4i", 0.3966, 0, 0.7037], ["Ga", "4i", 0.4044, 0, 0.2]], "relaxed_in": "r²SCAN", "before_relaxation": {"source": "a calculated one from the Alexandria database", "space_group": "C2/m", "cell": {"a": 15.514, "b": 4.214, "c": 5.895, "beta": 102.61}, "sites": [["Mg", "2a", 0, 0, 0], ["Mg", "4i", 0.1947, 0, 0.6031], ["Ga", "2c", 0, 0, 0.5], ["Ga", "4i", 0.2024, 0, 0.1007], ["Ga", "4i", 0.3993, 0, 0.6972], ["Ga", "4i", 0.4008, 0, 0.1951]]}}, "values": {"formation_energy_eV_per_atom": -0.054, "energy_above_hull_meV_per_atom": 87, "cohesive_energy_eV_per_atom": 2.55, "band_gap_eV": 0.0, "states_at_fermi_level_per_eV_per_atom": 0.33, "unenhanced_sommerfeld_coefficient_mJ_per_K2_per_mol_of_atoms": 0.78, "density_g_per_cm3": 5.18, "volume_Å3_per_atom": 17.98, "magnetic_order": "none", "dimensions_of_bonding": 3, "is_polar": false, "nearest_neighbours_Å": {"Mg–Ga": 2.86, "Ga–Ga": 2.88}, "neighbours": {"Mg1": "12 Ga at 2.89 to 3.01 Å [cuboctahedron]", "Mg2": "10 Ga at 2.86 to 3.01 Å and 2 Mg at 3.09 Å [cuboctahedron]", "Ga1": "4 Mg (2 at 2.86 and 2 at 2.92 Å) and 8 Ga (4 at 2.92 and 4 at 2.97 Å) [cuboctahedron]", "Ga2": "5 Mg at 2.90 to 3.01 Å and 7 Ga at 2.90 to 3.01 Å [cuboctahedron]", "Ga3": "7 Ga at 2.88 to 2.97 Å and 5 Mg (2 at 2.92, 2 at 2.96 and 1 at 3.01 Å) [cuboctahedron]", "Ga4": "8 Ga at 2.88 to 3.01 Å and 4 Mg at 2.89 Å [cuboctahedron]"}, "lowest_mixture_of_other_formulas": [{"formula": "Mg2Ga5", "space_group": "I4/mmm", "share_of_atoms": 0.7, "formation_energy_eV_per_atom": -0.137, "structure_is_from": "the Materials Project"}, {"formula": "MgGa2", "space_group": "P6_3/mmc", "share_of_atoms": 0.3, "formation_energy_eV_per_atom": -0.149, "structure_is_from": "the Materials Project"}], "energy_above_that_mixture_meV_per_atom": 87}, "notes_on_the_results": {"notes": ["The relaxed crystal is itself among the listed phases, one from Alexandria.", "No moments survive from a start with parallel spins."]}, "run_times": {"relaxation_and_ground_state": ["The learned potential PET-MAD, first guess at the structure, which DFT may not use (10 atoms): 15 s on 4 vCPUs (AMD EPYC).", "r²SCAN single point, 2 runs (10 atoms): 10 s (200 k-points, light settings) and 13 s (64 k-points, spin-polarised) on 4 vCPUs (AMD EPYC).", "r²SCAN single point, 2 runs (10 atoms): 9 s (200 k-points, spin-polarised, light settings) and 10 s (576 k-points) on 16 vCPUs (AMD EPYC).", "r²SCAN relaxation, 2 runs (10 atoms): 12 s (240 k-points, 7 steps) and 21 s (576 k-points, 6 steps) on 16 vCPUs (AMD EPYC).", "r²SCAN single point with band energies (10 atoms, 288 k-points, bands at 341 k-points): 12 s on 16 vCPUs (AMD EPYC).", "Together these used 20 vCPU-minutes."]}}